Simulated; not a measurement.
{"formula": "Pb2Cu(BO3)2", "space_group": "P2_1/c", "property": "relaxed structure and formation energy", "method": {"name": "r²SCAN", "program": "dft", "known_error": "On oxides and halides in our tests, it missed measured formation enthalpies by 0.07 eV per atom and volumes by 1% on average. Its competing phases and elements may have used any of our builds. Put on one zero, their energies agreed within 0.13 meV per atom in nine of ten, but about one magnetic run in fifty ended in another state."}, "notes": ["A learned potential took the relaxation's first steps, and DFT finished it. No distortion of lower symmetry was looked for, except any that an order of spins or orbitals brings, so the crystal may be unstable against one.", "The values with spin–orbit coupling rest on a further run, with no atom moved and the spins started along c. All the others leave it out. In our tests on four compounds of Pb, formation energies lay 0.12 eV per atom below measured enthalpies on average without the coupling, and 0.03 below with it.", "The hull is built from a list of measured and predicted phases of these elements, in the same method. Most of those were relaxed by a learned potential and then loosely by DFT, which in a few left the potential's cell as it was.", "In our tests the cohesive energies of 22 transition metals missed by 0.4 eV per atom on average, and a compound carries its elements' errors in proportion.", "Without spin–orbit coupling, which lowers free atoms of Tl, Pb, Bi and Po, the cohesive energy is too high.", "A label such as O1 counts that element's sites, in the structure's order.", "The formation energy is relative to fcc Pb, fcc Cu, α-rhombohedral B and O₂ molecules.", "Our list of phases has no other structure of this formula, so none was compared.", "r²SCAN binds monovalent Cu in oxides too weakly against divalent Cu and the metal, by about 0.1 eV for each Cu atom in our test against measurement. So it makes Cu₂O unstable against CuO and Cu, though the real one is stable.", "r²SCAN can choose the wrong magnetic order, or give one to a crystal that really has none."], "caution": "Some of these results are doubtful; see the notes after them.", "structure": {"cell": {"a": 5.661, "b": 8.793, "c": 6.187, "beta": 115.07}, "sites": [["Pb", "4e", 0.3077, 0.1081, 0.6636], ["Cu", "2a", 0, 0, 0], ["B", "4e", 0.2343, 0.7485, 0.8426], ["O", "4e", 0.0089, 0.6814, 0.3207], ["O", "4e", 0.2359, 0.5944, 0.7919], ["O", "4e", 0.4703, 0.6777, 0.4139]], "relaxed_in": "r²SCAN", "before_relaxation": {"source": "a calculated one from the Materials Project", "space_group": "P2_1/c", "cell": {"a": 5.763, "b": 8.844, "c": 6.277, "beta": 115.5}, "sites": [["Pb", "4e", 0.3068, 0.1079, 0.6631], ["Cu", "2a", 0, 0, 0], ["B", "4e", 0.2372, 0.7485, 0.8432], ["O", "4e", 0.0132, 0.682, 0.3202], ["O", "4e", 0.2393, 0.5938, 0.7935], ["O", "4e", 0.4708, 0.6772, 0.4143]]}}, "values": {"formation_energy_eV_per_atom": -1.817, "energy_above_hull_meV_per_atom": 5, "cohesive_energy_eV_per_atom": 5.36, "band_gap_eV": 1.54, "gap_is_direct": false, "least_direct_gap_eV": 1.88, "density_g_per_cm3": 7.09, "volume_Å3_per_atom": 12.68, "magnetic_order": "ferromagnetic", "kind_of_order_is_decided_in_this_method": false, "net_moment_μB_per_formula_unit": 1.0, "formation_energy_with_spin_orbit_eV_per_atom": -1.758, "band_gap_with_spin_orbit_eV": 1.53, "dimensions_of_bonding": 3, "is_polar": false, "nearest_neighbours_Å": {"B–O": 1.37, "Cu–O": 1.92, "Pb–O": 2.42}, "neighbours": {"Pb": "7 O at 2.42 to 2.89 Å [1 more O at 3.21 Å]", "Cu": "4 O (2 at 1.92 and 2 at 1.96 Å) [CuO₄ square]", "B": "3 O (1 at 1.37, 1 at 1.38 and 1 at 1.39 Å)", "O1": "1 B at 1.37 Å, 1 Cu at 1.96 Å (B–O–Cu 124°) and 2 Pb at 2.61 and 2.84 Å", "O2": "1 B at 1.39 Å, 1 Cu at 1.92 Å (B–O–Cu 124°) and 2 Pb at 2.48 and 2.80 Å", "O3": "1 B at 1.38 Å and 3 Pb (1 at 2.42, 1 at 2.45 and 1 at 2.89 Å)"}, "shortest_distances_of_other_pairs_Å": {"Pb–B": 2.89, "Pb–Cu": 3.37, "Pb–Pb": 3.72}, "lowest_mixture_of_other_formulas": [{"formula": "Pb2B2O5", "space_group": "P1", "share_of_atoms": 0.818, "formation_energy_eV_per_atom": -2.056, "structure_is_from": "the Materials Project"}, {"formula": "CuO", "space_group": "C2/c", "share_of_atoms": 0.182, "formation_energy_eV_per_atom": -0.771, "structure_is_from": "the Materials Project"}], "energy_above_that_mixture_meV_per_atom": 5}, "measured": ["Measured: density 7.172 g/cm³ (X-ray density)."], "notes_on_the_results": {"notes": ["Another state ties with parallel spins, which are shown by convention.", "The lowest orders that were compared lie within 1 meV per magnetic atom of each other, so in this method the crystal would order only below about 10 K, if at all, unless other pairs of spins couple more strongly.", "Through its 7 O, Pb shares edges with 4 Pb, 1 Cu and 1 B, and corners with 2 Pb, 2 Cu and 5 B. Through its 4 O, Cu shares edges with 2 Pb, and corners with 4 Pb and 4 B. Through its 3 O, B shares an edge with 1 Pb, and corners with 5 Pb and 2 Cu.", "The relaxed crystal is itself among the listed phases, one from the Materials Project, and the Materials Project or the COD lists a sample in its space group.", "The magnetic order is undecided, since the lowest states are too close to rank with confidence.", "The gap depends on the order: in r²SCAN and on the same k-points, another state, with opposed spins and no net moment, has a gap that is 0.26 eV wider.", "The band gap runs from the top of the valence bands at the zone-boundary point k = (0.5, 0, 0) in the majority spin to the bottom of the conduction bands at a point near k = (0.35, 0, −0.12) in the other. At their nearest, the two edges' k-points lie 0.27 Å⁻¹ apart. The least direct gap within one spin lies at a point near k = (0.39, 0, −0.11). Here k is in the reciprocal axes of the conventional cell.", "Without a U, the gap in r²SCAN of a compound with moments on an open d shell can be several times too narrow."]}, "run_times": {"relaxation_and_ground_state": ["The learned potential PET-MAD, first guess at the structure, which DFT may not use (22 atoms): 12 s on 4 vCPUs (AMD EPYC).", "r²SCAN single point, 12 runs: from 5 s (22 atoms, 40 k-points, light settings) to 79 s (44 atoms, 24 k-points, spin-polarised, light settings) on 4 vCPUs, summing to 5.5 min.", "r²SCAN relaxation (22 atoms, 40 k-points, spin-polarised, 8 steps): 3.0 min on 4 vCPUs (AMD EPYC 7R43).", "r²SCAN relaxation, 2 runs (spin-polarised, 2 steps): 4 s (22 atoms, 144 k-points) and 4 s (44 atoms, 72 k-points) on one H100 GPU.", "r²SCAN relaxation (22 atoms, 144 k-points, spin-polarised, 2 steps): 19 s on 16 vCPUs (AMD EPYC).", "r²SCAN single point with band energies (22 atoms, 144 k-points, bands at 67 k-points, spin-polarised): 3 s on one H100 GPU.", "r²SCAN single point with band energies, 2 runs (22 atoms, spin-polarised): 12 s (24 k-points, bands at 20 k-points) and 22 s (144 k-points, bands at 26 k-points) on 16 vCPUs.", "r²SCAN+SOC single point with band energies (22 atoms, 24 k-points, bands at 20 k-points): 4.6 min on 4 vCPUs (AMD EPYC 9R45).", "Together these used 67 vCPU-minutes and 11 s of an H100."]}}